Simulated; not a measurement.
{"formula": "PtSn", "space_group": "P6_3/mmc", "property": "orbital make-up of the electronic states", "method": {"name": "r²SCAN, with Löwdin's projections of the states", "program": "our DFT code", "known_error": "In our tests on 61 crystals, our DFT code and VASP agreed within 0.05 eV on a centre and 1 point on a share nine times in ten, but another choice of orbitals often changes a share by 10 to 60% of itself, and typically moves a centre by 0.1 eV, or by 0.3 for an early metal's d and 0.7 for a metal's p."}, "notes": ["Our DFT code projects the states on free atoms' orbitals, made orthogonal by Löwdin's method, and our own script averages over energy, so counts and shares are approximate.", "A shell's centre is the mean energy of the middle 80% of its filled states, over all its element's atoms, and its marks are the means around their 10% and 90% points. Its count includes its share of the bonds, so a formally empty shell has one too.", "Energies are from the Fermi level, and states are counted down to −12 eV, or −17 for Sn 5s and Sn 5p. A shell may have gaps between its marks, so its centre is a mean and needn't be a level. Weight in a distant band can pull a mark far out, and the centre too.", "Densities of states are of both spins, and are converged to about 5%, except beside narrow peaks and in dips. Those at the Fermi level are averaged over about 0.1 eV, so beside a steep edge they take in its tail.", "The rest of the states lies in shells that aren't named, such as most elements' outer s, or in no orbital, as between the atoms. Most metals' empty p shells aren't projected on, so their neighbours' counts and shares take in part of that weight.", "These states are calculated without spin–orbit coupling, which would split Pt 5d and Sn 5p."], "structure": {"cell": {"a": 4.138, "c": 5.475}, "sites": [["Pt", "2a", 0, 0, 0], ["Sn", "2c", "1/3", "2/3", 0.25]], "relaxed_in": "r²SCAN", "starting_structure": "a measured one from the Crystallography Open Database"}, "values": {"filled_shells": {"Pt 5d": {"electrons_per_atom": 9.0, "centre_eV": -3.83, "lower_mark_eV": -5.9, "upper_mark_eV": -2.1}, "Sn 5s": {"electrons_per_atom": 1.5, "centre_eV": -7.73, "lower_mark_eV": -10.1, "upper_mark_eV": -2.2}, "Sn 5p": {"electrons_per_atom": 2.5, "centre_eV": -3.85, "lower_mark_eV": -7.3, "upper_mark_eV": -0.7}}, "states_at_the_fermi_level_per_eV_per_atom": 0.34, "mean_states_per_eV_per_atom_in_ranges_from_the_fermi_level": {"−1.5 to 0 eV": 0.37, "−0.3 to 0 eV": 0.36, "0 to 0.3 eV": 0.34, "0 to 1.5 eV": 0.35}, "shares_at_the_fermi_level_percent": {"Sn 5p": 51, "Pt 5d": 31, "Sn 5s": 9, "the rest": 8}, "states_at_the_fermi_level_per_eV_per_atom_of_its_element": {"Pt 5d": 0.22, "Sn 5s": 0.063, "Sn 5p": 0.35}}, "ground_state": {"method": "r²SCAN", "program": "our DFT code", "energy_above_hull_meV_per_atom": 0, "magnetic_order": "none"}, "notes_on_the_results": {"notes": ["Within 1.5 eV of the Fermi level the density of states, per eV and atom and averaged over about 0.1 eV, is highest (0.46) at the lower end of that range. Within 1.5 eV of the Fermi level it is lowest (0.28) at +1.40 eV."]}, "run_times": {"this_property": ["Our DFT code, r²SCAN single point with density of states (4 atoms, 700 k-points, 3,888-point k-mesh for the density of states): 22 s on 4 vCPUs (Intel Xeon)."]}}